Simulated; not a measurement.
{"formula": "Zr5Sn3O", "space_group": "P6_3/mcm", "property": "relaxed structure and formation energy", "method": {"name": "r²SCAN", "program": "dft", "known_error": "On alloys and other crystals with few anions or none in our tests, it missed measured formation enthalpies by 0.05 eV per atom and volumes by 1.5% on average. Its competing phases and elements may have used one too. Put on one zero, their energies agreed within 0.13 meV per atom in nine of ten, but about one magnetic run in fifty ended in another state."}, "notes": ["A learned potential took the relaxation's first steps, and DFT finished it. No distortion of lower symmetry was looked for, except any that an order of spins or orbitals brings, so the crystal may be unstable against one.", "The values with spin–orbit coupling rest on a further run, with no atom moved. All the others leave it out.", "The hull is built from a list of measured and predicted phases of these elements, in the same method. Most of those were relaxed by a learned potential and then loosely by DFT, which in a few left the potential's cell as it was.", "In our tests the cohesive energies of 22 transition metals missed by 0.4 eV per atom on average, and a compound carries its elements' errors in proportion.", "The states at the Fermi level are averaged over about 0.1 eV.", "A label such as Zr1 counts that element's sites, in the structure's order.", "The formation energy is relative to ω-Zr (lower in r²SCAN than its usual form), grey Sn and O₂ molecules.", "Our list of phases has no other structure of this formula, so none was compared.", "The relaxed crystal is itself among the listed phases, one from the Materials Project."], "structure": {"cell": {"a": 8.449, "c": 5.752}, "sites": [["Zr", "4d", "1/3", "2/3", 0], ["Zr", "6g", 0.2302, 0, 0.25], ["Sn", "6g", 0.5976, 0, 0.25], ["O", "2b", 0, 0, 0]], "relaxed_in": "r²SCAN", "before_relaxation": {"source": "a calculated one from the Materials Project", "space_group": "P6_3/mcm", "cell": {"a": 8.446, "c": 5.763}, "sites": [["Zr", "4d", "1/3", "2/3", 0], ["Zr", "6g", 0.23, 0, 0.25], ["Sn", "6g", 0.5974, 0, 0.25], ["O", "2b", 0, 0, 0]]}}, "values": {"formation_energy_eV_per_atom": -1.143, "energy_above_hull_meV_per_atom": 13, "cohesive_energy_eV_per_atom": 5.71, "band_gap_eV": 0.0, "states_at_fermi_level_per_eV_per_atom": 0.55, "unenhanced_sommerfeld_coefficient_mJ_per_K2_per_mol_of_atoms": 1.31, "density_g_per_cm3": 7.74, "volume_Å3_per_atom": 19.75, "magnetic_order": "none", "formation_energy_with_spin_orbit_eV_per_atom": -1.145, "band_gap_with_spin_orbit_eV": 0.0, "states_at_fermi_level_with_spin_orbit_per_eV_per_atom": 0.55, "dimensions_of_bonding": 3, "is_polar": false, "nearest_neighbours_Å": {"Zr–O": 2.42, "Zr–Zr": 2.88, "Zr–Sn": 2.95}, "neighbours": {"Zr1": "8 Zr (2 at 2.88 and 6 at 3.64 Å) and 6 Sn at 2.95 Å", "Zr2": "2 O at 2.42 Å (73° apart), 5 Sn (2 at 2.95, 1 at 3.10 and 2 at 3.22 Å) and 10 Zr (2 at 3.37, 4 at 3.47 and 4 at 3.64 Å)", "Sn": "9 Zr (6 at 2.95, 1 at 3.10 and 2 at 3.22 Å) and 2 Sn at 3.32 Å", "O": "6 Zr at 2.42 Å [OZr₆ octahedron]"}, "lowest_mixture_of_other_formulas": [{"formula": "Zr5Sn3", "space_group": "P6_3/mcm", "share_of_atoms": 0.533, "formation_energy_eV_per_atom": -0.633, "structure_is_from": "the Materials Project"}, {"formula": "Zr5Sn4", "space_group": "P6_3/mcm", "share_of_atoms": 0.3, "formation_energy_eV_per_atom": -0.65, "structure_is_from": "the Materials Project"}, {"formula": "ZrO2", "space_group": "P2_1/c", "share_of_atoms": 0.167, "formation_energy_eV_per_atom": -3.742, "structure_is_from": "the Materials Project"}], "energy_above_that_mixture_meV_per_atom": 13}, "notes_on_the_results": {"notes": ["No lower state came from starting with parallel or opposed spins."]}, "run_times": {"relaxation_and_ground_state": ["The learned potential PET-MAD, first guess at the structure, which DFT may not use (18 atoms): 12 s on 4 vCPUs (AMD EPYC).", "r²SCAN single point, 9 runs (18 atoms): from 14 s (36 k-points, spin-polarised) to 67 s (150 k-points, spin-polarised, light settings) on 4 vCPUs, summing to 5.8 min.", "r²SCAN single point, 2 runs (18 atoms): 7 s (324 k-points) and 16 s (150 k-points, spin-polarised, light settings) on 16 vCPUs.", "r²SCAN single point (18 atoms, 150 k-points, spin-polarised, light settings): 4 s on one H100 GPU.", "r²SCAN relaxation (18 atoms, 175 k-points, 5 steps): 23 s on 4 vCPUs (AMD EPYC 9R45).", "r²SCAN single point with band energies (18 atoms, 175 k-points, bands at 78 k-points): 32 s on 4 vCPUs (Intel Xeon 6975P-C).", "r²SCAN single point with density of states (18 atoms, 80 k-points, 640-point k-mesh for the density of states): 17 s on 4 vCPUs (AMD EPYC 9R45).", "r²SCAN+SOC single point with density of states (18 atoms, 80 k-points, 640-point k-mesh for the density of states): 44 s on 16 vCPUs (AMD EPYC).", "Together these used 47 vCPU-minutes and 4 s of an H100."]}}